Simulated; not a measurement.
{"formula": "SrAu6Zn6", "space_group": "Immm", "property": "orbital make-up of the electronic states", "method": {"name": "r²SCAN, with Löwdin's projections of the states", "program": "our DFT code", "known_error": "In our tests on 61 crystals, our DFT code and VASP agreed within 0.05 eV on a centre and 1 point on a share nine times in ten, but another choice of orbitals often changes a share by 10 to 60% of itself, and typically moves a centre by 0.1 eV, or by 0.3 for an early metal's d and 0.7 for a metal's p."}, "notes": ["Our DFT code projects the states on free atoms' orbitals, made orthogonal by Löwdin's method, and our own script averages over energy, so counts and shares are approximate.", "A shell's centre is the mean energy of the middle 80% of its filled states, over all its element's atoms, and its marks are the means around their 10% and 90% points. Its count includes its share of the bonds, so a formally empty shell has one too.", "In our tests against measurement (in arXiv:1505.05245 and arXiv:2007.11150), r²SCAN put the d states of Zn and Cd 1.6 to 3.2 eV too high.", "Energies are from the Fermi level, and states are counted down to −12 eV, or −17 for Zn 3d. A shell may have gaps between its marks, so its centre is a mean and needn't be a level. Weight in a distant band can pull a mark far out, and the centre too.", "Densities of states are of both spins, and are converged to about 5%, except beside narrow peaks and in dips. Those at the Fermi level are averaged over about 0.1 eV, so beside a steep edge they take in its tail.", "The empty d shell of Sr is projected on for the shares, and not for the counts.", "The d shell of Sr is wide enough to take in part of the neighbours' states, so its weight at the Fermi level can be too high.", "These states are calculated without spin–orbit coupling, which would split Au 5d."], "caution": "Some of these results are doubtful; see the notes after them.", "structure": {"cell": {"a": 5.21, "b": 9.043, "c": 9.44}, "sites": [["Sr", "2a", 0, 0, 0], ["Au", "4g", 0, 0.3395, 0], ["Au", "4i", 0, 0, 0.3466], ["Au", "4j", 0.5, 0, 0.1888], ["Zn", "4h", 0, 0.2622, 0.5], ["Zn", "8k", 0.25, 0.25, 0.25]], "relaxed_in": "r²SCAN", "starting_structure": "a calculated one from the Alexandria database"}, "values": {"filled_shells": {"Au 5d": {"electrons_per_atom": 9.8, "centre_eV": -4.76, "lower_mark_eV": -6.4, "upper_mark_eV": -3.4}, "Zn 3d": {"electrons_per_atom": 10.0, "centre_eV": -7.8, "lower_mark_eV": -8.3, "upper_mark_eV": -7.0}}, "states_at_the_fermi_level_per_eV_per_atom": 0.27, "mean_states_per_eV_per_atom_in_ranges_from_the_fermi_level": {"−1.5 to 0 eV": 0.26, "−0.3 to 0 eV": 0.27, "0 to 0.3 eV": 0.29, "0 to 1.5 eV": 0.28}, "shares_at_the_fermi_level_percent": {"Sr 4d": 13, "Au 5d": 9, "Zn 3d": 1, "the rest": 76}, "states_at_the_fermi_level_per_eV_per_atom_of_its_element": {"Sr 4d": 0.47, "Au 5d": 0.054, "Zn 3d": 0.007}}, "ground_state": {"method": "r²SCAN", "program": "our DFT code", "energy_above_hull_meV_per_atom": 30, "magnetic_order": "none"}, "notes_on_the_results": {"notes": ["Within 1.5 eV of the Fermi level the density of states, per eV and atom and averaged over about 0.1 eV, is highest (0.32) at +0.85 eV. Within 1.5 eV of the Fermi level it is lowest (0.24) at −1.20 eV.", "The rest of the states lies in shells that aren't named, such as most elements' outer s, or in no orbital, as between the atoms. At the Fermi level it is so large that the named shells are a poor description. Most metals' empty p shells aren't projected on, so their neighbours' counts and shares take in part of that weight."]}, "run_times": {"this_property": ["Our DFT code, r²SCAN single point with density of states, 2 runs (13 atoms, 8×8×8 k-mesh, 15×15×15 k-mesh for the density of states): 67 to 89 s each on 16 vCPUs (AMD EPYC).", "Of these, the runs added for the analysis of the shells (methods run: r²SCAN) used 18 vCPU-minutes.", "Of these, the runs added for the analysis of the Fermi level (methods run: r²SCAN) used 24 vCPU-minutes.", "A calculation may also rest on runs that weren't added for it."]}}